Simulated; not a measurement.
{"formula": "BaAgBi", "space_group": "P6_3/mmc", "property": "shifts of the vibrations at Γ with pressure", "method": {"name": "harmonic modes at Γ, from force constants by displacements in r²SCAN+rVV10, in cells with 2% less and more volume, with the shape and atoms relaxed", "program": "The DFT code, with our own scripts for the modes and their slopes", "known_error": "In our only test on a metal, Sb, the slope was nearly twice the measured one, while in 14 insulators without moments, half of 62 measured slopes, all under 10 cm⁻¹ per GPa, were met within 0.4."}, "notes": ["A Grüneisen parameter is −d ln ν/d ln V, and a slope is that times the frequency over the bulk modulus, both at zero pressure and 0 K.", "Under 50 cm⁻¹ neither a Grüneisen parameter nor a slope counts as a value, since a small error in the forces can change them much.", "In our tests, two codes' Grüneisen parameters differed by up to 0.15 for lines above 170 cm⁻¹, and mostly by up to 0.4 for those from 90 to 150, and none under 90 was compared. For a line near 90 cm⁻¹ that pressure softens fast, they were −5.9 and −4.4.", "In our tests on 20 non-magnetic metals in r²SCAN, 1.5 times the k-points along each axis changed the highest line's Grüneisen parameter by 3% or less in 18, and by 10 and 14% in the other two.", "The k-points can move a metal's low modes far: in our tests a denser mesh raised one by half in one metal, and made a large imaginary one real in another.", "The vibrations are calculated without spin–orbit coupling, which can shift them with such heavy atoms."], "caution": "Some of these results are doubtful; see the notes after them.", "values": {"highest_mode_slope_cm-1_per_GPa": 5.5, "highest_mode_gruneisen_parameter": 1.6, "least_gruneisen_parameter_of_modes_from_50_cm-1": 0.3, "modes": [{"frequency_cm-1": 38, "symmetry": "A2u", "allowed_in": "infrared", "gruneisen_parameter": null, "slope_cm-1_per_GPa": null, "kinetic_energy_and_motion": "Ag 59%, Bi 40%"}, {"frequency_cm-1": 48, "symmetry": "E2g", "allowed_in": "Raman", "gruneisen_parameter": null, "slope_cm-1_per_GPa": null, "kinetic_energy_and_motion": "Bi 61%, Ag 39%"}, {"frequency_cm-1": 54, "symmetry": "B1g", "allowed_in": "neither Raman nor infrared", "gruneisen_parameter": 0.3, "slope_cm-1_per_GPa": 0.4, "kinetic_energy_and_motion": "Ag 90%"}, {"frequency_cm-1": 58, "symmetry": "B1g", "allowed_in": "neither Raman nor infrared", "gruneisen_parameter": 0.8, "slope_cm-1_per_GPa": 1.3, "kinetic_energy_and_motion": "Bi 90%"}, {"frequency_cm-1": 66, "symmetry": "E2u", "allowed_in": "neither Raman nor infrared", "gruneisen_parameter": 2.2, "slope_cm-1_per_GPa": 3.8, "kinetic_energy_and_motion": "Ba 100%"}, {"frequency_cm-1": 80, "symmetry": "E1u", "allowed_in": "infrared", "gruneisen_parameter": 2.4, "slope_cm-1_per_GPa": 4.9, "kinetic_energy_and_motion": "Ba 69%, Bi 16%"}, {"frequency_cm-1": 86, "symmetry": "A2u", "allowed_in": "infrared", "gruneisen_parameter": 2.1, "slope_cm-1_per_GPa": 4.9, "kinetic_energy_and_motion": "Ba 69%, Ag 18%"}, {"frequency_cm-1": 111, "symmetry": "B2u", "allowed_in": "neither Raman nor infrared", "gruneisen_parameter": 1.3, "slope_cm-1_per_GPa": 3.9, "kinetic_energy_and_motion": "Ba 100%"}, {"frequency_cm-1": 126, "symmetry": "E1u", "allowed_in": "infrared", "gruneisen_parameter": 1.6, "slope_cm-1_per_GPa": 5.5, "kinetic_energy_and_motion": "Ag 62%, Bi 38%; stretches Ag–Bi"}, {"frequency_cm-1": 127, "symmetry": "E2g", "allowed_in": "Raman", "gruneisen_parameter": 1.6, "slope_cm-1_per_GPa": 5.5, "kinetic_energy_and_motion": "Ag 61%, Bi 39%; stretches Ag–Bi"}], "bulk_modulus_GPa": 38, "percent_change_of_axes_for_1_percent_of_volume": {"a": 0.2, "c": 0.6}}, "structure": {"cell": {"a": 4.956, "c": 9.218}, "sites": [["Ba", "2a", 0, 0, 0], ["Ag", "2c", "1/3", "2/3", 0.25], ["Bi", "2d", "1/3", "2/3", 0.75]], "relaxed_in": "r²SCAN+rVV10", "starting_structure": "a measured one from the Crystallography Open Database"}, "ground_state": {"method": "r²SCAN+rVV10", "program": "dft", "energy_above_hull_meV_per_atom": 0, "magnetic_order": "none"}, "notes_on_the_results": {"notes": ["If it's really a metal, free electrons largely hide the infrared lines.", "A separate calculation of its harmonic spectrum, by frozen waves, found no imaginary mode at its own wavevectors.", "The remaining notes are on the crystal's structure and ground state.", "The ground state's bands, in r²SCAN+rVV10, touch or overlap only slightly, and that functional can close a real gap."]}, "run_times": {"this_property": ["r²SCAN+rVV10 relaxation in a fixed cell, 5 runs (6 atoms, 600 k-points, 1 step): 7 to 10 s each on 16 vCPUs (AMD EPYC), summing to 43 s.", "r²SCAN+rVV10 finite-difference Γ-point phonons with their ground state, 3 runs (6 atoms, 600 k-points): 1.9 to 2.0 min each on 16 vCPUs (AMD EPYC), summing to 5.8 min.", "Together these used 1.8 vCPU-hours."]}}